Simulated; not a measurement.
{"formula": "AlTe", "space_group": "R3m", "property": "band gap", "method": {"name": "HSE06, without phonons or spin–orbit coupling, but for the values that name the coupling", "program": "dft", "known_error": "In our tests on 150 semiconductors to which it gave 1 to 4 eV, HSE06 missed the measured gap by 0.3 eV on average, and was up to about 1 eV too narrow in ionic ones."}, "notes": ["The change that spin–orbit coupling makes to the gap is from HSE06 made self-consistent with it.", "In our tests on 16 gaps under 4 eV, HSE06 with the coupling was 0.2 eV narrower than measured on average, and it can be 1 eV narrower in an ionic crystal.", "Coordinates of k are in the reciprocal axes of the conventional cell."], "structure": {"cell": {"a": 4.082, "c": 26.024}, "sites": [["Al", "3a", 0, 0, 0], ["Al", "3a", 0, 0, 0.0985], ["Te", "3a", 0, 0, 0.2847], ["Te", "3a", 0, 0, 0.4805]], "relaxed_in": "r²SCAN+rVV10", "starting_structure": "a calculated one from the Alexandria database"}, "values": {"band_gap_eV": 1.46, "gap_type": "indirect", "valence_top_at": "zone-boundary point k = (0, 0, 1.5)", "conduction_bottom_at": "zone-boundary point k = (0.5, 0, 0.5)", "least_direct_gap_eV": 2.42, "least_direct_gap_at": "zone-boundary point k = (0, 0, 1.5)", "band_gap_with_spin_orbit_eV": 1.38, "least_direct_gap_with_spin_orbit_eV": 2.35}, "ground_state": {"method": "r²SCAN+rVV10", "program": "dft", "energy_above_hull_meV_per_atom": 2, "band_gap_eV": 1.12, "band_gap_with_spin_orbit_eV": 1.05, "magnetic_order": "none"}, "run_times": {"this_property": ["HSE06 single point with band energies (4 atoms, 121 k-points, bands at 5 k-points): 13 s on 16 vCPUs (AMD EPYC).", "HSE06 single point (4 atoms, 32 k-points): 6 s on 16 vCPUs (AMD EPYC).", "HSE06+SOC single point (4 atoms, 32 k-points): 17 s on 16 vCPUs (AMD EPYC).", "Together these used 9.6 vCPU-minutes."]}}